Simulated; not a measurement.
{"formula": "RhIr3", "space_group": "I4/mmm", "property": "band gap", "method": {"name": "HSE06, without phonons or spin–orbit coupling", "program": "dft", "known_error": "In our tests HSE06 closed several narrow gaps, of up to 0.3 eV, and an optical one of 0.75 eV. A zero can also be false where the real crystal has a lower symmetry."}, "values": {"band_gap_eV": 0.0, "band_gap_with_spin_orbit_eV": null}, "structure": {"cell": {"a": 3.83, "c": 7.669}, "sites": [["Rh", "2a", 0, 0, 0], ["Ir", "2b", 0, 0, 0.5], ["Ir", "4d", 0, 0.5, 0.25]], "relaxed_in": "r²SCAN", "starting_structure": "a calculated one from the Materials Project"}, "ground_state": {"method": "r²SCAN", "program": "dft", "energy_above_hull_meV_per_atom": 2, "band_gap_eV": 0.0, "band_gap_with_spin_orbit_eV": 0.0, "magnetic_order": "none"}, "notes_on_the_results": {"notes": ["HSE06 with spin–orbit coupling wasn't run, since so plain a metal would have no gap with it either."]}, "run_times": {"this_property": ["HSE06 single point with band energies (4 atoms, 245 k-points, bands at 7 k-points): 14 min on 16 vCPUs (AMD EPYC)."]}}